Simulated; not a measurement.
{"formula": "Zr2AuZn", "space_group": "P4/mmm", "property": "plasma frequency and Fermi velocity", "method": {"name": "r²SCAN", "program": "The DFT code and BoltzTraP2 26.3.1", "known_error": "In our tests on 28 metals, its plasma frequencies missed the measured ones by 13% in the median and were mostly too high, most of all in the magnets Fe and FeSn, at 1.7 and 2.6 times the measured."}, "notes": ["BoltzTraP2 interpolated the bands from 252 irreducible k-points. The sums over the Fermi surface are at 300 K, without spin–orbit coupling. The plasma frequency is Drude's, unscreened. All electrons are taken to have one mean free path λ, which isn't calculated. Correlations that make electrons heavier are left out."], "caution": "The crystal's structure or ground state is in some doubt; see the notes after the results.", "structure": {"cell": {"a": 3.115, "c": 7.817}, "sites": [["Zr", "2g", 0, 0, 0.2586], ["Au", "1c", 0.5, 0.5, 0], ["Zn", "1d", 0.5, 0.5, 0.5]], "relaxed_in": "r²SCAN", "starting_structure": "a calculated one from the Alexandria database"}, "values": {"plasma_frequency_eV": 4.96, "rms_fermi_velocity_1e5_m_per_s": 4.53, "resistivity_times_mean_free_path_1e-16_ohm_m2": 10.1, "lowest_plasma_frequency_eV": 4.55, "highest_plasma_frequency_eV": 5.16, "resistivity_times_mean_free_path_along_best_axis_1e-16_ohm_m2": 9.19, "resistivity_times_mean_free_path_along_worst_axis_1e-16_ohm_m2": 12.6}, "ground_state": {"method": "r²SCAN", "program": "dft", "energy_above_hull_meV_per_atom": 67, "magnetic_order": "none", "kind_of_order_is_decided_in_this_method": false}, "notes_on_the_results": {"notes": ["The plasma frequency is 5.16 eV in the ab plane and 4.55 along c, with a root mean square of 4.96. On their own k-mesh, these sums have 0.87 states per eV and atom at the Fermi level.", "The resistivity times λ is 9.19 × 10⁻¹⁶ Ω m² in the ab plane and 12.6 along c, with a harmonic mean of 10.1.", "The remaining notes are on the crystal's structure and ground state.", "The magnetic order is undecided, since the lowest states are too close to rank with confidence."]}, "run_times": {"this_property": ["r²SCAN single point with band energies, 3 runs (4 atoms, 588 k-points): from 9 s (bands at 105 k-points) to 13 s (bands at 252 k-points) on 4 vCPUs (AMD EPYC), summing to 34 s.", "BoltzTraP2, band interpolation and Boltzmann transport, 2 runs (4 atoms, 5 bands): 8 s (252 irreducible k-points) and 10 s (105 irreducible k-points) on 4 vCPUs (AMD EPYC).", "Together these used 3.5 vCPU-minutes."]}}